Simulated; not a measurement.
{"formula": "UPuFeRu", "space_group": "F-43m", "property": "Bader charges", "method": {"name": "r²SCAN, with Bader's analysis of the density", "program": "our DFT code", "known_error": "In our tests on over 100 crystals, our DFT code's and VASP's mean charges of an element differed by 0.01 e in the median, and by about 0.3 e at most, in perchlorates, where our DFT code's match a calculation with all the electrons."}, "notes": ["A Bader charge is not an oxidation state: in a salt it's usually smaller, and in an alloy it also counts how the atoms share the space.", "Our own script averages the atoms' charges, and gives any maximum of the density on a bond between two like atoms of a non-metal or metalloid to those atoms.", "Electrons between the atoms, as in an electride, count as an atom's unless the density has a maximum there.", "The values leave out spin–orbit coupling.", "The remaining notes are on the crystal's structure and ground state.", "r²SCAN puts the magnetic metals Cr, Fe and Co too low in energy beside many of their compounds, so one that has been made can seem unstable, most of all where that element is among its competing phases.", "A partly filled 5f shell has several states in r²SCAN, and a calculation can end in one that is up to 0.1 eV per atom above the lowest, with another gap and another ranking of the magnetic orders. In our tests, r²SCAN's volumes for metals with moments on uranium, plutonium or americium ran from 6% too small to 15% too large.", "The ground state's moments on uranium and plutonium are the spins alone, without the orbital moments that spin–orbit coupling brings. The real moments on uranium and plutonium, and their order, may be quite different, and in many such metals they vanish.", "r²SCAN can give a metal moments that are too large, or that the real one lacks, and can choose the wrong order."], "caution": "The crystal's structure or ground state is in some doubt; see the notes after the results.", "values": {"mean_charges_e": {"U": 0.64, "Pu": 0.27, "Fe": -0.01, "Ru": -0.9}, "mean_basin_volumes_Å3": {"U": 18.4, "Pu": 18.3, "Fe": 12.6, "Ru": 17.6}}, "structure": {"cell": {"a": 6.444}, "sites": [["U", "4a", 0, 0, 0], ["Pu", "4c", 0.25, 0.25, 0.25], ["Fe", "4b", 0.5, 0.5, 0.5], ["Ru", "4d", 0.75, 0.75, 0.75]], "relaxed_in": "r²SCAN", "starting_structure": "a calculated one from the Alexandria database"}, "ground_state": {"method": "r²SCAN", "program": "our DFT code", "energy_above_hull_meV_per_atom": 49, "magnetic_order": "ferrimagnetic"}, "notes_on_the_results": {"notes": ["The remaining notes are on the crystal's structure and ground state.", "DFT can miss strong correlation in the 5f bands of uranium and plutonium, so the real states at the Fermi level may be quite different.", "Spin–orbit coupling takes the ground state's density of states at the Fermi level from 0.88 to 1.06 per eV per atom. So large a change may come from a sharp peak, and is then unreliable."]}, "run_times": {"this_property": ["Our DFT code, r²SCAN single point with Bader charges (4 atoms, 15×15×15 k-mesh, spin-polarised): 93 s on 4 vCPUs (Intel Xeon)."]}}